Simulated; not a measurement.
{"formula": "MgAgAl4", "space_group": "C2/m", "property": "orbital make-up of the electronic states", "method": {"name": "r²SCAN, with Löwdin's projections of the states", "program": "our DFT code", "known_error": "In our tests on 61 crystals, our DFT code and VASP agreed within 0.05 eV on a centre and 1 point on a share nine times in ten, but another choice of orbitals often changes a share by 10 to 60% of itself, and typically moves a centre by 0.1 eV, or by 0.3 for an early metal's d and 0.7 for a metal's p."}, "notes": ["Our DFT code projects the states on free atoms' orbitals, made orthogonal by Löwdin's method, and our own script averages over energy, so counts and shares are approximate.", "A shell's centre is the mean energy of the middle 80% of its filled states, over all its element's atoms, and its marks are the means around their 10% and 90% points. Its count includes its share of the bonds, so a formally empty shell has one too.", "Energies are from the Fermi level, and states are counted down to −12 eV, or −17 for Al 3p. A shell may have gaps between its marks, so its centre is a mean and needn't be a level. Weight in a distant band can pull a mark far out, and the centre too.", "Densities of states are of both spins, and are converged to about 5%, except beside narrow peaks and in dips. Those at the Fermi level are averaged over about 0.1 eV, so beside a steep edge they take in its tail.", "The rest of the states lies in shells that aren't named, such as most elements' outer s, or in no orbital, as between the atoms. Most metals' empty p shells aren't projected on, so their neighbours' counts and shares take in part of that weight."], "structure": {"cell": {"a": 5.003, "b": 8.7, "c": 5.004, "beta": 109.65}, "sites": [["Mg", "2a", 0, 0, 0], ["Ag", "2d", 0, 0.5, 0.5], ["Al", "4g", 0, 0.332, 0], ["Al", "4h", 0, 0.1738, 0.5]], "relaxed_in": "r²SCAN", "starting_structure": "a calculated one from the Alexandria database"}, "values": {"filled_shells": {"Ag 4d": {"electrons_per_atom": 9.7, "centre_eV": -5.88, "lower_mark_eV": -6.7, "upper_mark_eV": -4.5}, "Al 3p": {"electrons_per_atom": 2.4, "centre_eV": -4.03, "lower_mark_eV": -8.1, "upper_mark_eV": -0.8}}, "states_at_the_fermi_level_per_eV_per_atom": 0.32, "mean_states_per_eV_per_atom_in_ranges_from_the_fermi_level": {"−1.5 to 0 eV": 0.33, "−0.3 to 0 eV": 0.31, "0 to 0.3 eV": 0.35, "0 to 1.5 eV": 0.37}, "shares_at_the_fermi_level_percent": {"Al 3p": 60, "Ag 4d": 3, "the rest": 37}, "states_at_the_fermi_level_per_eV_per_atom_of_its_element": {"Ag 4d": 0.066, "Al 3p": 0.29}}, "ground_state": {"method": "r²SCAN", "program": "our DFT code", "energy_above_hull_meV_per_atom": 108, "magnetic_order": "none"}, "notes_on_the_results": {"notes": ["Within 1.5 eV of the Fermi level the density of states, per eV and atom and averaged over about 0.1 eV, is highest (0.41) at +1.20 eV. Within 1.5 eV of the Fermi level it is lowest (0.31) at −0.25 eV."]}, "run_times": {"this_property": ["Our DFT code, r²SCAN single point with density of states (6 atoms, 648 k-points, 3,584-point k-mesh for the density of states): 12 s on 16 vCPUs (AMD EPYC)."]}}